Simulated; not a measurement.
{"formula": "Ge5Se6", "space_group": "C2/m", "property": "surface energy and work function", "of": {"face": "(1 3 1)", "termination": "Ge5Se6, with Ge5Se6 at 2.76 Å beneath it as cut"}, "method": {"name": "r²SCAN on a slab", "program": "dft", "known_error": "In our r²SCAN tests, work functions were 0.2 eV too low on average and up to 0.7 (37 faces of 16 crystals), and five elements' mean surface energies within 21% of measurement; compounds' are untested."}, "notes": ["The surface stress is rough: in our test on one face of a metal, it went from 0.8 to 1.9 N/m with the mesh and the thickness.", "The cut breaks 11.0 Ge–Se (2.61 to 2.91 Å) bonds per nm², for the two new faces together.", "The slab is bare and stoichiometric. A learned potential (PET-OMat) chose its cut and starting positions, from which r²SCAN relaxed it, with its middle held. A reconstruction may have been missed, and no other thickness was tried."], "caution": "Some of these results are doubtful; see the notes after them.", "values": {"surface_energy_J_per_m2": 0.2, "work_function_eV": 5.0, "tensile_surface_stress_averaged_over_directions_N_per_m": -0.2, "outer_atoms_move_out_from_slab_middle_A": {"Ge": {"least": -0.33, "greatest": -0.09}, "Se": {"least": -0.04, "greatest": 0.23}}}, "structure": {"cell": {"a": 6.703, "b": 11.729, "c": 6.752, "beta": 109.16}, "sites": [["Ge", "2a", 0, 0, 0], ["Ge", "4g", 0, 0.3206, 0], ["Ge", "4h", 0, 0.1548, 0.5], ["Se", "4i", 0.2404, 0, 0.7431], ["Se", "8j", 0.2434, 0.1685, 0.2447]], "relaxed_in": "r²SCAN", "starting_structure": "a calculated one from the Alexandria database", "slab": {"atoms": 44, "thickness_A": 11.0, "surface_cell": {"a": 8.74, "b": 10.96, "gamma": 108.6}}}, "ground_state": {"method": "r²SCAN", "program": "dft", "energy_above_hull_meV_per_atom": 113, "magnetic_order": "none"}, "notes_on_the_results": {"notes": ["The atoms of so soft a crystal can stay where the learned potential left them, with forces under the limit, so the outer atoms' moves are unsure.", "Another cut of this face gives 0.099 J/m², as the mean of its two sides."]}, "run_times": {"this_property": ["The learned potential PET-OMat, first guess at the structure, which DFT may not use (11 atoms): 8 s on 4 vCPUs (AMD EPYC).", "The learned potential PET-OMat, screening and relaxations of candidate slabs, 3 runs (at most 112 atoms): from 55 s (1 face) to 7.7 min (17 faces) on 16 vCPUs (AMD EPYC), summing to 9.9 min.", "r²SCAN relaxation in a fixed cell, 4 runs (44 atoms, cell with vacuum): from 91 s (20 k-points, 8 steps) to 6.7 min (20 k-points, 16 steps) on 16 vCPUs (AMD EPYC), summing to 12 min.", "r²SCAN single point, 2 runs: 2.7 min (44 atoms, 35 k-points, cell with vacuum) and 3.8 min (11 atoms, 840 k-points) on 4 vCPUs.", "r²SCAN single point, 4 runs: from 75 s to 2.4 min (both of those: 44 atoms, 35 k-points, cell with vacuum) on 16 vCPUs (AMD EPYC), summing to 6.4 min.", "r²SCAN single point (11 atoms, 840 k-points): 4 s on one H100 GPU.", "Together these used 7.9 vCPU-hours and 4 s of an H100.", "These runs were for 4 cuts of its faces together."]}}